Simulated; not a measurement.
{"formula": "Ta3Fe8Pt", "space_group": "R3m", "property": "Bader charges", "method": {"name": "r²SCAN, with Bader's analysis of the density", "program": "our DFT code", "known_error": "In our tests on over 100 crystals, our DFT code's and VASP's mean charges of an element differed by 0.01 e in the median, and by about 0.3 e at most, in perchlorates, where our DFT code's match a calculation with all the electrons."}, "notes": ["Sites are numbered by element in the order of the structure's list, and are given only where an element's atoms differ by 0.05 e or more.", "A Bader charge is not an oxidation state: in a salt it's usually smaller, and in an alloy it also counts how the atoms share the space.", "Our own script averages the atoms' charges, and gives any maximum of the density on a bond between two like atoms of a non-metal or metalloid to those atoms.", "Electrons between the atoms, as in an electride, count as an atom's unless the density has a maximum there.", "The values leave out spin–orbit coupling.", "The remaining notes are on the crystal's structure and ground state.", "r²SCAN puts the magnetic metals Cr, Fe and Co too low in energy beside many of their compounds, so one that has been made can seem unstable, most of all where that element is among its competing phases.", "r²SCAN can give a metal moments that are too large, or that the real one lacks, and can choose the wrong order."], "values": {"mean_charges_e": {"Ta": 1.05, "Fe": -0.24, "Pt": -1.19}, "charges_of_unlike_sites_e": {"Ta1": 1.17, "Ta2": 0.93, "Ta3": 1.03, "Fe1": -0.06, "Fe2": -0.38, "Fe3": -0.3, "Fe4": -0.2}, "mean_basin_volumes_Å3": {"Ta": 14.5, "Fe": 11.9, "Pt": 19.6}}, "structure": {"cell": {"a": 4.814, "c": 23.626}, "sites": [["Ta", "3a", 0, 0, 0], ["Ta", "3a", 0, 0, 0.1268], ["Ta", "3a", 0, 0, 0.5074], ["Fe", "3a", 0, 0, 0.3157], ["Fe", "3a", 0, 0, 0.8146], ["Fe", "9b", 0.1651, 0.8349, 0.3988], ["Fe", "9b", 0.1673, 0.8327, 0.8982], ["Pt", "3a", 0, 0, 0.629]], "relaxed_in": "r²SCAN", "starting_structure": "a guess, made by putting other elements into another crystal's structure, and relaxing or resizing it with learned potentials"}, "ground_state": {"method": "r²SCAN", "program": "our DFT code", "energy_above_hull_meV_per_atom": 12, "magnetic_order": "ferrimagnetic"}, "run_times": {"this_property": ["Our DFT code, r²SCAN single point with Bader charges (12 atoms, 500 k-points, spin-polarised): 55 s on 16 vCPUs (AMD EPYC)."]}}